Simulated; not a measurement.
{"formula": "Nb2SiTe4", "space_group": "P-1", "property": "one free layer's structure and bands, and the energy to peel it off the crystal", "method": {"name": "r²SCAN+rVV10, with HSE06 for the gap that is marked so", "program": "dft", "known_error": "In our tests its exfoliation energies lay within the wide scatter of measurements for three crystals and 35% under the one measurement for a fourth, the gaps of 11 monolayers were on average a fifth narrower than tunnelling spectra give on a substrate (which itself narrows them), and the ionisation energies of three dichalcogenides were within 0.15 eV of the usual values on a substrate, so that with the narrow gaps their affinities came out 0.4 to 0.6 eV too large, while wide-gap BN's ionisation energy was 1.5 eV too small. Those tests were all without HSE06."}, "notes": ["X lies along the layer's a, and Y along its b.", "The layer's other figures leave out spin–orbit coupling.", "The shortest contact between the crystal's layers is Te–Te.", "The layer was relaxed with about 14 Å of vacuum between its images, keeping its symmetry, and wasn't tested for distortions or unstable vibrations. Its cell is converged to about 0.3% by its stress, with any steps made between relaxations in fixed cells.", "The space group and the ground state are the bulk crystal's, as are the sizes of the errors in the later notes, though their warnings about the method hold for the layer too."], "caution": "Some of these results are doubtful; see the notes after them.", "structure": {"free_layer": {"layer_group_in_its_standard_setting": "pbam", "cell": {"a": 6.358, "b": 7.91, "gamma": 90.0}, "columns": ["element", "x", "y", "height_Å"], "atoms": [["Nb", 0.1035, 0.1621, 0.0], ["Nb", 0.3965, 0.6622, 0.0], ["Nb", 0.6035, 0.3378, 0.0], ["Nb", 0.8965, 0.8378, 0.0], ["Si", 0.0, 0.5, 0.0], ["Si", 0.5, 0.0, 0.0], ["Te", 0.2234, 0.8915, -1.88], ["Te", 0.2766, 0.3915, -1.88], ["Te", 0.7234, 0.6085, -1.88], ["Te", 0.7766, 0.1085, -1.88], ["Te", 0.2234, 0.8915, 1.88], ["Te", 0.2766, 0.3915, 1.88], ["Te", 0.7234, 0.6085, 1.88], ["Te", 0.7766, 0.1085, 1.88]], "relaxed_in": "r²SCAN+rVV10"}, "bulk_crystal": {"cell": {"a": 6.359, "b": 7.52, "c": 7.925, "alpha": 74.66, "beta": 89.99, "gamma": 82.35}, "sites": [["Nb", "2i", 0.1032, 1.0003, 0.3378], ["Nb", "2i", 0.3966, -0.0004, 0.838], ["Si", "1a", 0, 0, 0], ["Si", "1f", 0.5, 0, 0.5], ["Te", "2i", 0.1829, 0.2614, 0.543], ["Te", "2i", 0.2345, 0.2619, 0.0421], ["Te", "2i", 0.2653, 0.7382, 0.6733], ["Te", "2i", 0.3176, 0.7382, 0.1748]], "relaxed_in": "r²SCAN+rVV10", "starting_structure": "a calculated one from the Materials Project"}}, "values": {"exfoliation_energy_meV_per_Å2": 20.7, "exfoliation_energy_meV_per_atom": 74, "layer_band_gap_eV": 0.59, "layer_gap_is_direct": null, "layer_least_direct_gap_eV": 0.65, "layer_least_direct_gap_at": "a point 0.5 of the way from Γ to Y", "layer_band_gap_hse06_eV": 0.85, "layer_band_gap_with_spin_orbit_eV": 0.58, "layer_ionisation_energy_eV": 4.83, "layer_electron_affinity_eV": 4.24, "layer_magnetic_order": "none", "layer_thickness_between_outermost_nuclei_Å": 3.76, "layer_strain_when_freed_percent": {"least": -0.2, "greatest": 0.0}, "layer_spacing_in_the_crystal_Å": 7.18, "shortest_contact_between_layers_Å": 3.9}, "ground_state": {"method": "r²SCAN+rVV10", "program": "dft", "energy_above_hull_meV_per_atom": 0, "magnetic_order": "none"}, "notes_on_the_results": {"notes": ["The layer's gap comes out indirect, with its valence top at a point 0.2 of the way from Γ to X and its conduction bottom at a point 0.5 of the way from Γ to Y, but by under 0.1 eV, too little for the method to settle.", "In HSE06, by the DFT code, at the same positions and without spin–orbit coupling, the layer's gap is 0.85 eV, direct or nearly so. The crystal's gap in HSE06 is 0.37 eV.", "In the DFT code's r²SCAN+rVV10, the layer's gap is 0.58 eV with spin–orbit coupling and 0.59 eV without.", "The remaining notes are on the crystal's structure and ground state.", "In r²SCAN+rVV10, a gap as narrow as this crystal's is often half the real one, or less."]}, "run_times": {"this_property": ["r²SCAN+rVV10 single point, 9 runs (14 atoms): from 8 s to 14 s (both of those: 120 k-points) on 16 vCPUs, summing to 97 s.", "r²SCAN+rVV10 single point, 2 runs (14 atoms): 27 s (18 k-points) and 33 s (20 k-points, cell with vacuum) on 4 vCPUs (Intel Xeon).", "r²SCAN+rVV10 relaxation in a fixed cell, 4 runs (14 atoms, 20 k-points, cell with vacuum): from 10 s to 15 s (both of those: 4 steps) on 16 vCPUs (Intel Xeon), summing to 49 s.", "r²SCAN+rVV10 single point with band energies, 4 runs (14 atoms, 20 k-points, cell with vacuum): from 14 s (bands at 15 k-points) to 27 s (bands at 49 k-points) on 16 vCPUs (Intel Xeon), summing to 86 s.", "HSE06 single point with band energies, 3 runs (14 atoms): from 28 s (48 k-points, bands at 3 k-points) to 43 s (12 k-points, bands at 2 k-points, cell with vacuum) on 32 vCPUs, summing to 1.7 min.", "HSE06 single point, 2 runs (14 atoms): 18 s (12 k-points, cell with vacuum) and 24 s (48 k-points) on 32 vCPUs.", "r²SCAN+rVV10+SOC single point with band energies (14 atoms, 18 k-points, bands at 14 k-points): 38 s on 16 vCPUs (Intel Xeon).", "Together these used 2.5 vCPU-hours."]}}